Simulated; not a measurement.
{"formula": "Al2O3", "space_group": "R-3c", "property": "point defect", "of": {"defect": "Nb on Al's site"}, "method": {"name": "HSE06 supercell at one k-point, with the atoms relaxed from where r²SCAN left them after a search in PBEsol, and corrected for its size, with r²SCAN's changes of energy in a larger supercell of 190 atoms", "program": "VASP 6.6.1, with our DFT code for the band gap and the permittivities, and pydefect 0.10.1 for the correction", "known_error": "Twelve levels of V to Ni in five semiconductors, none an oxide or halide, lay 0.2 eV too near the valence band on average and up to 0.75; those tests had no larger supercell, no relaxation in the hybrid and no 4d or 5d guest. This method failed a later check on impurities of many sorts, though it would have passed without the cases in Ge. It missed 11 of 52 measured levels, and we allowed at most a fifth. With each missed one put at a band edge, it was off by 17% of the gap on average, and a guess of mid-gap by 24%. That leaves out 54 more, which it hadn't settled or hadn't been run for. Of the 33 in hosts other than Ge it missed 2, and was off by 9%, against that guess's 24%."}, "notes": ["Charges from +2 to −2 were calculated, in a supercell of 80 atoms whose images lie 9.5 Å apart. There, at one mean-value k-point, away from Γ, VASP relaxed 24 defect structures with PBEsol, and then, with r²SCAN, the best at each charge that the defect held. A relaxation stops, often at its first step in the second functional, once it is predicted to gain under 4 meV more in the first or 8 meV in the second, and that gain is counted. One that runs out of steps may have up to 50 meV left. The size correction (after Kumagai and Oba) uses a static permittivity of 9.3 to 11.3 by axis.", "Each charge's spin was chosen at a k-point that splits degenerate levels, and in PBEsol unless another came close there, so a higher one may be the true one. Only the nearest neighbours are listed, so longer bonds may be left out.", "The remaining notes are on the crystal's structure and ground state.", "The gap in r²SCAN is typically 20 to 30% too narrow, by our tests."], "caution": "Some of these results are doubtful; see the notes after them.", "values": {"host_band_gap_eV": 8.09, "stable_charges": [2, 1, 0, -1, -2], "transition_levels": [{"charges": "+2/+1", "above_valence_band_eV": 3.33, "below_conduction_band_eV": 4.76}, {"charges": "+1/0", "above_valence_band_eV": 4.55, "below_conduction_band_eV": 3.54}, {"charges": "0/-1", "above_valence_band_eV": 6.63, "below_conduction_band_eV": 1.46}, {"charges": "-1/-2", "above_valence_band_eV": 8.07, "below_conduction_band_eV": 0.02}], "capture_of_a_carrier": {"charge_before": 0, "captures": "hole", "zero_phonon_line_eV": 4.55, "relaxation_energy_eV": 1.12, "mean_phonon_energy_meV": 93, "huang_rhys_factor": 12.0, "classical_barrier_to_nonradiative_capture_eV": 2.63, "emission_peak_if_radiative_eV": 3.43, "emission_width_at_300_K_eV": 0.78}}, "structure": {"cell": {"a": 4.759, "c": 12.995}, "sites": [["Al", "12c", 0, 0, 0.1481], ["O", "18e", 0.3064, 0, 0.25]], "relaxed_in": "r²SCAN", "starting_structure": "a measured one from the Crystallography Open Database"}, "ground_state": {"method": "r²SCAN", "program": "our DFT code", "energy_above_hull_meV_per_atom": 0, "magnetic_order": "none"}, "notes_on_the_results": {"notes": ["VASP then relaxed the perfect cell and five of the defect's structures in HSE06, on the same lattice. The perfect cell's atoms hardly moved. The valence-band top is the perfect cell's highest level, moved by r²SCAN's step from its k-point to the true top, and the gap of 8.1 eV is HSE06's by our DFT code.", "With r²SCAN, VASP also relaxed the states that are stable or nearly so in a larger supercell, of 190 atoms whose images lie 12.7 Å apart, and corrected them likewise. That changed their energies by 0.00 eV at +2, −0.01 eV at +1, −0.07 eV at 0, −0.23 eV at −1 and −0.26 eV at −2. HSE06 wasn't run in that cell, and its energies at those charges are given the same changes. A still larger cell might move a level by up to as much again, either way.", "As the Fermi level rises through the gap, the defect's charge goes from +2 to +1, then 0, then −1, then −2. (+2/+1) lies 3.33 eV above the valence-band top and 4.76 eV below the conduction-band bottom. (+1/0) lies 4.55 eV above the valence-band top and 3.54 eV below the conduction-band bottom. (0/−1) lies 6.63 eV above the valence-band top and 1.46 eV below the conduction-band bottom. (−1/−2) lies 8.07 eV above the valence-band top and 0.02 eV below the conduction-band bottom.", "Counting from the valence-band top, the study from r²SCAN's energies, in the same gap, has (+2/+1) at 3.58 eV; (+1/0) at 4.71 eV; (0/−1) at 6.81 eV.", "At a charge of +2, it has 6 O at 1.90 to 2.06 Å, where Al had 6 O at 1.86 to 1.97 Å. At a charge of +1, with one unpaired electron and 90% of the atoms' spin on one Nb, it has 6 O at 1.92 to 2.10 Å, where Al had 6 O at 1.86 to 1.97 Å. At a charge of 0, with two unpaired electrons and 93% of the atoms' spin on one Nb, it has 6 O at 2.04 to 2.14 Å, where Al had 6 O at 1.86 to 1.97 Å. At a charge of −1, with one unpaired electron and 91% of the atoms' spin on one Nb, it has 6 O at 2.10 to 2.18 Å, where Al had 6 O at 1.86 to 1.97 Å. At a charge of −2, with two unpaired electrons and 92% of the atoms' spin on one Nb, it has 6 O at 2.18 Å and 1 Al at 2.43 Å, where Al had 6 O at 1.86 to 1.97 Å.", "The defect's own relaxation in HSE06 gained 0.03 eV at +2, 0.03 eV at +1, 0.03 eV at 0, 0.03 eV at −1 and 0.01 eV at −2.", "At a charge of 0 the defect can capture a hole from the valence-band top, which frees 4.55 eV. The atoms then move, by 1.1 amu^½ Å in mass-weighted distance, and give 1.12 eV to phonons, so the emission peaks at 3.43 eV. Of that relaxation, 0.50 eV is the correction for the cell's size, mostly for the ions' polarisation beyond it. The motion and its forces are only those within the cell. By the forces that set off that motion, the phonons' mean energy is 93 meV, and so the Huang–Rhys factor is 12. That makes the band 0.76 eV wide at half its height in the cold, and 0.78 eV at 300 K. The two states' parabolas cross 2.6 eV up, which is the classical barrier to capture without light. Any error in HSE06's gap passes into these energies. Stiff modes rule the phonons' mean energy, so the Huang–Rhys factor is a lower bound. This isn't the light of a transition within Nb's own d or f shells, which wasn't calculated. In our one test, HSE06 put the emission of C in GaN 0.6 eV too low.", "Where Nb has a partly filled d or f shell, its levels are less sure, since its starting structures and spins come from semilocal functionals, and a hybrid too can misplace such a shell. That near the conduction-band bottom, and at so high a charge, (−1/−2) may not lie in the gap at all, given the error of the correction for the cell's size.", "HSE06 often makes so wide a gap too narrow, by a few tenths of an eV or, in the widest, by over 2 eV, so levels may lie further from one edge or both than is given, and one just inside the true gap may be missed.", "The functionals r²SCAN, HSE06 and DD-RSH-CAM agree that this defect can turn positive (a donor level) or negative (an acceptor level), but not on its charges: in r²SCAN it is stable at a charge of +2, +1, 0 and −1; in HSE06 and DD-RSH-CAM at +2, +1, 0, −1 and −2. A level counts here however deep it is, and needn't dope the crystal. Of the levels that can be compared, (−1/−2) differs most: HSE06 and DD-RSH-CAM put it 100% and 94% of the way up their gaps, and differ by 6% of the gap. These results aren't independent: each hybrid starts from r²SCAN's structures and spins and tries no other charge, and r²SCAN takes HSE06's band edges.", "Across a series of dopants on Al's site in this crystal, r²SCAN, HSE06 and DD-RSH-CAM agree on the trend of the levels that all three give as values. Among 5 dopants, 13 pairs of those levels have the same charges and lie at least 5% of the gap apart in some functional, and all three put 13 of these pairs in the same order. That leaves out any level that one of them doesn't settle, on which they may agree less. On whether a dopant can turn positive, negative, both or neither anywhere in the gap, they agree for 6 of the 6 whose stable charges all three give."]}, "run_times": {"this_property": ["Our DFT code, r²SCAN single point (10 atoms, 100 k-points): 6 s on 4 vCPUs (Intel Xeon).", "Our DFT code, HSE06 single point with band energies (10 atoms, 4×4×4 k-mesh, bands at 1 k-point): 9 s on 16 vCPUs (AMD EPYC).", "Our DFT code, r²SCAN single point with band energies (10 atoms, 6×6×6 k-mesh, bands at 4 k-points): 5 s on 4 vCPUs (Intel Xeon).", "Our DFT code, r²SCAN DFPT Γ-point phonons, permittivity and Born charges with their ground state (10 atoms, 100 k-points, further k-points of its own for the field's response): 9 s on 16 vCPUs (AMD EPYC).", "pydefect, finite-size charge corrections, 30 runs: 2 to 3 s each on 4 vCPUs (AMD EPYC), summing to 73 s.", "Its runs, timed or not, include those on the perfect crystal, and the semilocal search for the defect's structures."]}}